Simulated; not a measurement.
{"formula": "CaY3Pt8", "space_group": "P3m1", "property": "electric field gradients and quadrupole couplings", "method": {"name": "r²SCAN", "program": "dft", "known_error": "These runs use's own PAW data, which differ from the ground state's."}, "notes": ["The gradients are for atoms at rest. Vzz is the tensor's principal value of largest size. A coupling is the size of eQVzz/h, for the isotope's tabulated quadrupole moment Q (Stone, IAEA, INDC(NDS)-0833, 2021). A site's number counts its element's sites in the structure's order.", "Spin–orbit coupling is left out, which can move the gradients at and beside Pt. In our tests it moved some heavy elements' by next to nothing, and Bi's in Bi₂Se₃ by over half."], "caution": "Some of these results are doubtful; see the notes after them.", "values": {"sites": {"Ca": {"Vzz_1e21_V_per_m2": -0.1, "asymmetry": 0.0, "isotope": "43Ca", "quadrupole_coupling_size_MHz": 0.101, "highest_NQR_line_MHz": 0.022}, "Y1": {"Vzz_1e21_V_per_m2": 1.13, "asymmetry": 0.0}, "Y2": {"Vzz_1e21_V_per_m2": 0.07, "asymmetry": 0.0}, "Y3": {"Vzz_1e21_V_per_m2": -1.17, "asymmetry": 0.0}, "Pt1": {"Vzz_1e21_V_per_m2": -9.37, "asymmetry": 0.0, "Vzz_axis": "along c"}, "Pt2": {"Vzz_1e21_V_per_m2": -9.29, "asymmetry": 0.0, "Vzz_axis": "along c"}, "Pt3": {"Vzz_1e21_V_per_m2": -20.9, "asymmetry": 0.06, "Vzz_axis": "at right angles to c"}, "Pt4": {"Vzz_1e21_V_per_m2": -20.1, "asymmetry": 0.15, "Vzz_axis": "at right angles to c"}}}, "structure": {"cell": {"a": 5.421, "c": 8.827}, "sites": [["Ca", "1a", 0, 0, 0], ["Y", "1a", 0, 0, 0.3664], ["Y", "1b", "1/3", "2/3", 0.5074], ["Y", "1b", "1/3", "2/3", 0.8799], ["Pt", "1c", "2/3", "1/3", 0.4394], ["Pt", "1c", "2/3", "1/3", 0.9394], ["Pt", "3d", 0.4977, 0.5023, 0.1908], ["Pt", "3d", 0.8356, 0.1644, 0.6875]], "relaxed_in": "r²SCAN", "starting_structure": "a calculated one from the Alexandria database"}, "ground_state": {"method": "r²SCAN", "program": "dft", "energy_above_hull_meV_per_atom": 87, "magnetic_order": "none"}, "notes_on_the_results": {"notes": ["By Löwdin's projections in the DFT code, Pt1's d orbitals hold 9.02 electrons, and dxy + dx²−y² − (dxz + dyz)/2 − dz² is +0.15, with z along the axis of Vzz; Pt3's d orbitals hold 9.00 electrons, and dxy + dx²−y² − (dxz + dyz)/2 − dz² is +0.10, with z along the axis of Vzz; Pt4's d orbitals hold 8.99 electrons, and dxy + dx²−y² − (dxz + dyz)/2 − dz² is +0.08, with z along the axis of Vzz. These counts move charge from anions to cations, so they compare only between sites with like neighbours, and to about 0.03 electron. A positive imbalance makes Vzz more positive, but uneven p orbitals, which aren't counted, often outweigh it.", "The gradient at Pt1, Pt2, Pt3 and Pt4 is what is left of large parts that cancel.", "At Ca, Y1, Y2 and Y3, a coarser mesh of k-points may change the gradient by up to a quarter, or by 0.04 × 10²¹ V/m² where it is small.", "We haven't compared a gradient at Pt1, Pt2, Pt3 and Pt4 with measurement, so the known error doesn't cover it."]}, "run_times": {"this_property": ["r²SCAN single point with electric field gradients (12 atoms, 972 k-points): 90 s on 4 vCPUs (Intel Xeon).", "r²SCAN single point with electric field gradients on a coarser k-mesh as a check (12 atoms, 450 k-points): 79 s on 4 vCPUs (Intel Xeon).", "r²SCAN single point (12 atoms, 450 k-points): 75 s on 4 vCPUs (Intel Xeon).", "Together these used 16 vCPU-minutes."]}}